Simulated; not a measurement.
{"subject": "InAs with Bi on 3.12% of the As sites (5.6×10²⁰ cm⁻³)", "series": ["Dopants on 3.12% of the As sites of InAs (5.6×10²⁰ cm⁻³)", "Bi on As in InAs"], "host": {"name": "InAs", "space_group": "F-43m", "conventional_vectors_ang": {"a": [6.082, 0.0, 0.0], "b": [0.0, 6.082, 0.0], "c": [0.0, 0.0, 6.082]}, "about": "Its lattice was relaxed beforehand in our DFT code, with r²SCAN+rVV10.", "conduction_edge_at": "Γ", "valence_edge_at": "Γ"}, "cell": {"about": "One neutral dopant in a periodic cell with the undoped lattice, so the dopants form an ordered array, all of them substitutional, with no pairs, clusters or compensating defects. It doesn't show whether so much can be dissolved, or how much of it would be active in a real sample. In particular, one neutral dopant can't form a negative DX centre by taking another's electron.", "formula": "In32As31Bi", "nearest_dopants_apart_ang": 12.2, "vectors_ang": [[12.165, 0.0, 0.0], [0.0, 12.165, 0.0], [0.0, 0.0, 12.165]]}, "structure": {"method": "r²SCAN in VASP 6.6.1 (our patched build), on a k-mesh of 3×3×3, through Γ, with our own optimiser. PBEsol first relaxed 6 starts with no symmetry in a cell of 64 atoms: the dopant on its site, with its neighbours moved out or in, with a bond broken in either of two ways, and shaken. r²SCAN then relaxed the lowest few there, each with the symmetry that it nearly had, and the best once more with no symmetry and a bond stretched. A form with less symmetry is taken only if it's lower by about 0.03 eV. In r²SCAN, a dopant whose valence differs from the replaced atom's began with a moment, and unless one is given lost it, or was lower without it. A hybrid's own relaxation, which wasn't run, might trap a carrier that this leaves free.", "site": "As site, beside 4 In", "point_group": "-43m", "keeps_the_site's_symmetry": true, "dopant's_move_ang": 0.0, "bonds_ang": ["In 2.817", "In 2.817", "In 2.817", "In 2.817"], "the_replaced_atom's_bonds_ang": ["In 2.634", "In 2.634", "In 2.634", "In 2.634"], "atoms_near_the_dopant_ang": ["Bi 0.000 0.000 0.000", "In -1.626 -1.626 -1.626", "In -1.626 1.626 1.626", "In 1.626 -1.626 1.626", "In 1.626 1.626 -1.626"]}, "lattice_strain": {"method": "r²SCAN in VASP 6.6.1 (our patched build): the doped cell's stress, less the undoped cell's and corrected for the plane waves' cutoff and the forces left on its atoms, over the host's stiffness. This is the strain that would free the cell, to first order, averaged over the dopant's orientations. It includes the free carriers' own effect. The bands below are at the undoped lattice, and the gap's further change is the undoped host's under this strain, in r²SCAN.", "known_error": "Against measured lattices, for 17 dopants in Si, Ge, diamond, GaAs, GaSb and two oxides, the median error in the strain over the dopants' density was 0.25 Å³, or 9%, with every sign right, which passed our check. In those oxides, Nb's in SrTiO₃ was 1% too large, and Sn's in In₂O₃ 37% too small. It has no layered host.", "mean_linear_strain_percent": 0.314, "linear_strain_over_the_dopants'_density_ang3": 5.65, "gap's_further_change_eV": -0.052}, "bands": {"method": "Each method is a self-consistent run in VASP 6.6.1 (our patched build) on the structure above, with a Gaussian smearing of 0.08 eV and no spin–orbit coupling. Our own script unfolds its orbitals by projecting them on the host's Bloch states. A doped cell's band edge is where most of the weight of the host's edge state has gone, so the dopant's own states may lie in the gap beyond it. Where the dopant splits degenerate states, an edge or valley is the mean of those that fold onto one k-point of the cell. Changes are from the same cell with no dopant, and an edge's own shift is against the mean potential at the cores of the host's atoms beyond the dopant's neighbours. A share on an atom is that of the weight within all the atoms' spheres. Carriers count as free where over half of their orbital (or 35%, if that gives a whole number of them) lies on the host's few states nearest the edge, or nearly all on its nearest dozen, and the edge itself holds some. Two filled orbitals that share one such state evenly count as one. The plane waves reach 330 eV, with the PAW files As_GW, Bi_d_GW and In_d_GW. The array folds host states near the conduction edge onto each other, and the dopant's self-consistent potential mixes them. The scattering potential is the root-mean-square matrix element between those that first become nearly level, about 1.27 eV from the edge and 0.90 Å⁻¹ apart, times the cell's volume. Where a second band is nearly level at the same wavevector, the mean includes the element with it too, which may be zero by symmetry. In the Born approximation the rate of scattering between them goes as its square. It isn't a mobility, and says nothing of scattering between other states. It's left out where the dopant mixes them strongly with further levels.", "known_error": "For 11 isovalent dopants in tetrahedral hosts and In₂O₃, HSE06's change of gap, with the lattice free, always had the measured sign, and a median error of 0.02 eV, or 18% (15 to 34% in the meta-GGAs). It missed our check on the differences between one host's dopants. In our tests on F in ZnO and Al in Si, a cutoff of 620 eV with finer grids moved the meta-GGAs' change of gap, Fermi level and mass by at most 1%. For Al in 54 atoms of Si, a finer k-mesh moved HSE06's by 3%, 1% and under 1%. The array's shape matters. For 147 dopants in two shapes of cell, scaled to one concentration, r²SCAN's change of gap differed by a median of 0.012 eV (28% of it), and for one in ten by over 0.04 eV, or more than its own size. ", "HSE06, a screened hybrid": {"k_mesh": "2×2×2, shifted off Γ", "spin": "It was run without spin.", "outcome": "It gives no free carriers.", "undoped_gap_eV": 0.381, "gap_change_eV": -0.046, "conduction_edge": {"shift_eV": 0.022, "weight_kept_percent": 99, "on_the_dopant_percent": 1.2}, "valence_edge": {"shift_eV": 0.067, "weight_kept_percent": 95, "on_the_dopant_percent": 6.7}, "gap_between_the_cell's_filled_and_empty_bands_at_the_k_points_run_eV": 0.335, "conduction_band_at_the_level_that_one_electron_for_each_dopant_would_reach": {"slope_over_the_undoped_band's": 1.01, "at_each_pair_of_k_points": [1.01, 1.01, 1.01, 0.99], "with_only_the_seven_nearest_put_down_to_the_array": 1.0, "with_the_array's_own_slowing": 1.0, "weight_kept_percent": 97, "on_the_dopant_percent": 1.2, "mostly_in_its_shell": "s", "on_the_replaced_atom_when_undoped_percent": 1.2}, "scattering_potential_for_electrons_eV_ang3": 60.0}, "r²SCAN, a meta-GGA": {"k_mesh": "6×6×6, shifted off Γ", "spin": "It was run without spin.", "outcome": "It gives no free carriers.", "gap_change_eV": -0.043, "conduction_edge": {"shift_eV": 0.021, "weight_kept_percent": 99, "on_the_dopant_percent": 1.0}, "valence_edge": {"shift_eV": 0.064, "weight_kept_percent": 95, "on_the_dopant_percent": 6.5}, "conduction_band_at_the_level_that_one_electron_for_each_dopant_would_reach": {"slope_over_the_undoped_band's": 1.01, "at_each_pair_of_k_points": [1.01, 1.01, 1.01, 1.0], "with_only_the_seven_nearest_put_down_to_the_array": 1.01, "with_the_array's_own_slowing": 1.0, "weight_kept_percent": 96, "on_the_dopant_percent": 1.1, "mostly_in_its_shell": "s", "on_the_replaced_atom_when_undoped_percent": 1.1}, "scattering_potential_for_electrons_eV_ang3": 61.0}, "TASK, a meta-GGA made for band gaps": {"k_mesh": "6×6×6, shifted off Γ", "spin": "It was run without spin.", "outcome": "It gives no free carriers.", "gap_change_eV": -0.057, "conduction_edge": {"shift_eV": 0.016, "weight_kept_percent": 99, "on_the_dopant_percent": 1.2}, "valence_edge": {"shift_eV": 0.073, "weight_kept_percent": 95, "on_the_dopant_percent": 7.1}, "conduction_band_at_the_level_that_one_electron_for_each_dopant_would_reach": {"slope_over_the_undoped_band's": 1.01, "at_each_pair_of_k_points": [1.01, 1.01, 1.01, 1.0], "with_only_the_seven_nearest_put_down_to_the_array": 1.01, "with_the_array's_own_slowing": 1.0, "weight_kept_percent": 97, "on_the_dopant_percent": 1.3, "mostly_in_its_shell": "s", "on_the_replaced_atom_when_undoped_percent": 1.3}, "scattering_potential_for_electrons_eV_ang3": 64.0}, "LAK, a meta-GGA made for gaps and bonding": {"k_mesh": "6×6×6, shifted off Γ", "spin": "It was run without spin.", "outcome": "It gives no free carriers.", "gap_change_eV": -0.062, "conduction_edge": {"shift_eV": 0.016, "weight_kept_percent": 99, "on_the_dopant_percent": 1.2}, "valence_edge": {"shift_eV": 0.078, "weight_kept_percent": 94, "on_the_dopant_percent": 7.6}, "gap_between_the_cell's_filled_and_empty_bands_at_the_k_points_run_eV": 0.526, "conduction_band_at_the_level_that_one_electron_for_each_dopant_would_reach": {"slope_over_the_undoped_band's": 1.01, "at_each_pair_of_k_points": [1.01, 1.01, 1.01, 1.0], "with_only_the_seven_nearest_put_down_to_the_array": 1.01, "with_the_array's_own_slowing": 1.0, "weight_kept_percent": 97, "on_the_dopant_percent": 1.2, "mostly_in_its_shell": "s", "on_the_replaced_atom_when_undoped_percent": 1.2}, "scattering_potential_for_electrons_eV_ang3": 57.0}}, "run_times": ["PBEsol relaxation of a doped cell in VASP, 6 runs (64 atoms): 251 to 522 s each on 8 vCPUs (AMD EPYC).", "r²SCAN relaxation of a doped cell in VASP (64 atoms): 629 s on 16 vCPUs (AMD EPYC).", "r²SCAN relaxation of a doped cell in VASP, 2 runs (64 atoms): 2,518 to 2,521 s each on 32 vCPUs (AMD EPYC).", "r²SCAN stress of the doped cell in VASP (64 atoms): 994 s on 32 vCPUs (AMD EPYC).", "r²SCAN stress of the undoped cell in VASP (64 atoms): 1,193 s on 32 vCPUs (AMD EPYC).", "r²SCAN bands of the doped cell in VASP (64 atoms): 1,510 s on 32 vCPUs (AMD EPYC).", "r²SCAN bands of the undoped cell in VASP (64 atoms): 890 s on 32 vCPUs (AMD EPYC).", "TASK bands of the doped cell in VASP (64 atoms): 2,124 s on 32 vCPUs (AMD EPYC).", "TASK bands of the undoped cell in VASP (64 atoms): 1,438 s on 32 vCPUs (AMD EPYC).", "LAK bands of the doped cell in VASP (64 atoms): 1,100 s on 32 vCPUs (AMD EPYC).", "LAK bands of the undoped cell in VASP (64 atoms): 1,113 s on 32 vCPUs (AMD EPYC).", "HSE06 bands of the doped cell in VASP (64 atoms): 8,502 s on 32 vCPUs (AMD EPYC).", "HSE06 bands of the undoped cell in VASP (64 atoms): 6,549 s on 32 vCPUs (AMD EPYC)."]}